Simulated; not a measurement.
{"what": "Modifying a surface, as before an etch: added H, on bare Al(100)", "coverage": "32 H atoms in the cell, which is 25.1 per nm², or 2 for each (1×1) cell of the unreconstructed face", "series": "The coverage changes, through 1, 4, 8, 12, 16, 24 and 32 in the cell.", "method": "Plane-wave PAW DFT in our DFT code, with a smooth cutoff centred on 570 eV, a Γ-centred 3×3 mesh, a dipole correction, and Gaussian smearing of 0.2 eV, extrapolated to zero. Slabs and gases were relaxed in r²SCAN+rVV10. RPBE and rev-vdW-DF2 are single points on the r²SCAN+rVV10 structures and lattice, and of those only rev-vdW-DF2 has dispersion. The cell keeps the untreated lattice, so a modified layer can be strained. Energies have no zero-point, thermal or spin–orbit terms, and none is a barrier. Each slab's energy had a search for lower electronic states, spin-polarised ones included. Each gas is the lowest of a few shapes, in each functional's own lowest spin, which needn't be the measured ground state.", "starting_surface": "Al₈₀, over 127.3 Å². The slab was cut from the bulk crystal, with 5 atomic layers. The lowest 2 are held at the bulk's places.", "search": "Basin hopping with short anneals, on the learned potentials PET-MAD-XS and PET-MAD-S (1.6), which have no spin, tried 37,119 structures, with the added atoms on the surface, in its bonds and beneath it. From the lowest, 200 more were tried on another learned potential. The lowest structures with other added elements were also tried here, first on a learned potential. The surface's own atoms could move, but none was added or lost. A structure didn't count if a molecule had come off (but for a hydride that hydrogen bonds hold), if two like added atoms had bonded, if one lay among the held atoms, or if it stood over 6 Å above the starting top. DFT calculated 20 of them and relaxed 16, with PET-MAD-S choosing the optimiser's steps. DFT ranked them without spin, apart from the few that had a search for lower states. The lowest in this cell needn't be the real surface's form, nor one that it can reach.", "known_errors": "This kind's check against measurements passed for structures, and missed for energies and levels. In r²SCAN+rVV10, 25 bond lengths of adatoms on metals, Si and Ge were off by a mean 1.3% (0.03 Å), and the commonest site was right in all 30 layers, though for I on Ni(100) the lowest structure was a rebuilt one, and not the measured overlayer. It overbound H, O, Cl and I on metals by a mean 12% of the bond to the free atom (0.41 eV in 14 cases, against a mark of 8%), and by 28% in the four with a halogen. On those 14, rev-vdW-DF2 erred by 12% and RPBE by 5%. They take the lowest calculated coverage, which can be below the measured one. In r²SCAN+rVV10, eight changes of a work function, ionisation energy or electron affinity were off by a mean 38% (0.51 eV, against a mark of 25%), and 11 of 12 measured signs were right. The largest error was 87% (2.6 eV), for O on diamond, where the search found a rebuilt layer that the real surface needn't have. Against nine measured enthalpies of reactions among main-group gases, the bare electronic energies were off by a mean 2% (0.16 eV) in r²SCAN+rVV10, 8% in RPBE, 5% in rev-vdW-DF2 and 2% in HSE06. Against four of tungsten's fluorides, which also lack spin–orbit coupling, r²SCAN+rVV10 overbound by a mean 7% (0.9 eV). Removal energies haven't been checked against measurements, and aren't etch rates. They can jump by several eV between coverages, with how well the hole heals. Of about 1,600 whose remaining atoms another calculation also reached, a fifth were over 10% lower with the rest in its lowest known form. RPBE's removal energies can be far below the others'. In one test each on Si, TiN and HfO₂, relaxing the slabs in RPBE at its own volume raised them by 1, 5 and 19% (up to 0.65 eV), which closed under a fifth of that difference. A second search, twice as hard and from another seed, ended over 0.05 eV a cell above or below the first in 3 of 78 plain overlayers, and in 33 of 76 rebuilt layers. Those 33 differed by a median 3% of the mean reaction energy (0.04 eV), and four by over 10%. On the same structures and one k-point, VASP differed from our DFT code by a mean 0.7% in both 173 reaction energies (0.01 eV) and 100 removal energies (0.03 eV). Lower structures can still have been missed. A rebuilt layer's shift of levels depends on the structure that its search ended in, which all the methods share. In 76 such layers a second search moved it by a mean 22% (0.24 eV) in r²SCAN+rVV10, and by up to 2 eV, with a change of sign. It moved 78 plain overlayers' shifts by a mean 4%, and seven of those by 0.05 to 0.5 eV.", "lowest_structure_in_r²SCAN+rVV10": "Back bonds broken in the cell: 22. Added atoms that lie beneath a neighbour: 7. Atoms other than H, N, O, S and halogens that lie over 1.2 Å from the starting places that they best match: 5 Al (up to 2.8 Å; 1 lifted by over 1.5 Å, and at most 2.8).", "reaction_energies_eV (negative is downhill)": [{"reaction": "1/2 H₂(g) → H(surface)", "mean_from_the_starting_surface": {"r²SCAN+rVV10": -0.02, "RPBE": 0.15, "rev-vdW-DF2": 0.02}, "methods_on_its_sign": "too near zero to tell", "mean_from_24_to_32_in_the_cell": {"r²SCAN+rVV10": 0.05, "RPBE": 0.14, "rev-vdW-DF2": -0.02}}, {"reaction": "H(g) → H(surface)", "mean_from_the_starting_surface": {"r²SCAN+rVV10": -2.35, "RPBE": -2.13, "rev-vdW-DF2": -2.41}, "methods_on_its_sign": "they agree"}], "taking_off_an_atom": {"about": "The energy to take one atom of the surface into the gas, alone or with ligands from within 5 Å. PET-MAD-S ranked up to 12 unlike atoms that have enough within that reach, mostly with only their own and the nearest others, and DFT relaxed what the easiest of those left behind. That had no further search, so each value is an upper bound on its reaction's energy in this cell. A lone atom was taken from a modified site. Bonds and moves are net changes, since a like atom can drop into the hole. Only these products were tried.", "from_this_surface": [{"leaves_as": "AlH(g)", "its_unpaired_electrons_in_r²SCAN+rVV10": 0, "energy_eV": {"r²SCAN+rVV10": 2.94, "RPBE": 1.88, "rev-vdW-DF2": 2.25}, "methods_on_the_sign": "they agree", "bonds_cut": {"Al–Al": 7, "Al–H": 2}, "net_bonds_gained_by_the_rest": {"Al–Al": -1, "Al–H": 2}, "its_ligands": "It had 1 of its 1 ligand already.", "atoms_tried": 12, "largest_move_of_the_rest_Å": 1.06}, {"leaves_as": "AlH₃(g)", "its_unpaired_electrons_in_r²SCAN+rVV10": 0, "energy_eV": {"r²SCAN+rVV10": 1.84, "RPBE": 1.13, "rev-vdW-DF2": 1.64}, "methods_on_the_sign": "they agree", "bonds_cut": {"Al–Al": 1, "Al–H": 4}, "net_bonds_gained_by_the_rest": {"Al–H": 1}, "its_ligands": "It had 3 of its 3 ligands already.", "atoms_tried": 12, "largest_move_of_the_rest_Å": 0.93}], "from_the_starting_surface": [{"leaves_as": "Al(g)", "its_unpaired_electrons_in_r²SCAN+rVV10": 1, "energy_eV": {"r²SCAN+rVV10": 4.15, "RPBE": 3.53, "rev-vdW-DF2": 3.69}, "methods_on_the_sign": "they agree", "bonds_cut": {"Al–Al": 8}, "atoms_tried": 1, "largest_move_of_the_rest_Å": 0.09}]}, "the_modified_layer": {"about": "All in r²SCAN+rVV10, as means over each group. For the surface's own atoms, two numbers are the values before and after the modification. Bonds are judged by distance. A back bond joins two of the starting surface's atoms, other than H and terminal groups, and counts as broken once it's 25% longer or another atom has gone into it. ICOHP (more negative for a stronger covalent bond, and not a bond energy) and the bond order ICOBI come from our DFT code's own, still provisional projection, and compare only between bonds of the same elements. Bader's charges are left out where their basins are in doubt. Löwdin's depend on the projection, and show only trends.", "added_atoms": [{"atoms": "24 H, bonded to 2 Al", "height_over_those_Å": 0.8, "Bader_charge_e": -0.82, "Löwdin_charge_e": -0.17, "H–Al": {"length_Å": 1.735, "range_Å": [1.66, 1.88], "ICOHP_eV": -3.29, "ICOBI": 0.4}}, {"atoms": "6 H, bonded to 2 Al, with at least one of those over 0.6 Å above it", "height_over_those_Å": -0.44, "Bader_charge_e": -0.81, "Löwdin_charge_e": -0.21, "H–Al": {"length_Å": 1.779, "range_Å": [1.65, 1.85], "ICOHP_eV": -3.0, "ICOBI": 0.38}}, {"atoms": "1 H, bonded to 3 Al, with at least one of those over 0.6 Å above it", "height_over_those_Å": 0.55, "Bader_charge_e": -0.94, "Löwdin_charge_e": -0.13, "H–Al": {"length_Å": 1.882, "range_Å": [1.83, 1.92], "ICOHP_eV": -2.11, "ICOBI": 0.25}}, {"atoms": "1 H, bonded to 1 Al", "height_over_those_Å": 1.52, "Bader_charge_e": -0.72, "Löwdin_charge_e": -0.17, "H–Al": {"length_Å": 1.576, "ICOHP_eV": -5.5, "ICOBI": 0.89}}], "lowest_and_highest_added_atom_over_the_starting_top_Å": [-0.87, 4.34], "mean_distance_to_the_nearest_like_added_atom_Å": {"H": 2.23}, "the_surface's_atoms": [{"atoms": "2 Al, bonded to 1 H of the added atoms", "rise_Å": -0.06, "Bader_charge_e": [0.01, 0.16], "change_of_Löwdin_charge_e": 0.01, "back_bonds_an_atom": {"before": 12.0, "kept": 11.0, "broken": 1.0}, "kept_back_bonds": {"to": "Al", "length_Å": [2.835, 2.852], "ICOHP_eV": [-1.67, -1.65], "ICOBI": [0.237, 0.229]}}, {"atoms": "3 Al, bonded to 2 H of the added atoms", "rise_Å": -0.19, "Bader_charge_e": [0.0, 0.77], "change_of_Löwdin_charge_e": 0.2, "back_bonds_an_atom": {"before": 8.0, "kept": 7.7, "broken": 0.3}, "kept_back_bonds": {"to": "Al", "length_Å": [2.84, 2.86], "ICOHP_eV": [-2.04, -1.75], "ICOBI": [0.317, 0.259]}}, {"atoms": "4 Al, bonded to 3 H of the added atoms", "rise_Å": -0.02, "Bader_charge_e": [0.0, 1.36], "change_of_Löwdin_charge_e": 0.34, "back_bonds_an_atom": {"before": 8.0, "kept": 7.8, "broken": 0.2}, "kept_back_bonds": {"to": "Al", "length_Å": [2.84, 2.922], "ICOHP_eV": [-2.05, -1.42], "ICOBI": [0.318, 0.217]}}, {"atoms": "4 Al, bonded to 4 H of the added atoms", "rise_Å": 0.05, "Bader_charge_e": [0.0, 1.7], "change_of_Löwdin_charge_e": 0.45, "back_bonds_an_atom": {"before": 8.0, "kept": 7.8, "broken": 0.2}, "kept_back_bonds": {"to": "Al", "length_Å": [2.84, 2.9], "ICOHP_eV": [-2.05, -1.28], "ICOBI": [0.318, 0.198]}}, {"atoms": "1 Al, bonded to 5 H of the added atoms", "rise_Å": 0.39, "Bader_charge_e": [0.0, 1.9], "change_of_Löwdin_charge_e": 0.48, "back_bonds_an_atom": {"before": 8.0, "kept": 5.0, "broken": 3.0}, "kept_back_bonds": {"to": "Al", "length_Å": [2.836, 2.932], "ICOHP_eV": [-2.17, -1.22], "ICOBI": [0.334, 0.201]}}, {"atoms": "1 lifted Al, bonded to 5 H of the added atoms", "rise_Å": 2.82, "Bader_charge_e": [0.0, 2.32], "change_of_Löwdin_charge_e": 0.7, "back_bonds_an_atom": {"before": 8.0, "kept": 2.0, "broken": 6.0}, "kept_back_bonds": {"to": "Al", "length_Å": [2.82, 3.087], "ICOHP_eV": [-2.58, -0.55], "ICOBI": [0.39, 0.113]}}, {"atoms": "3 Al, bonded to 6 H of the added atoms", "rise_Å": 1.42, "Bader_charge_e": [0.0, 2.36], "change_of_Löwdin_charge_e": 0.65, "back_bonds_an_atom": {"before": 8.0, "kept": 3.3, "broken": 4.7}, "kept_back_bonds": {"to": "Al", "length_Å": [2.82, 2.968], "ICOHP_eV": [-2.58, -0.8], "ICOBI": [0.39, 0.157]}}], "broken_back_bonds_in_the_cell": 22}, "levels_eV": {"work_function_before_and_after": {"r²SCAN+rVV10": [4.42, 4.37], "RPBE": [4.24, 4.25], "rev-vdW-DF2": [4.44, 4.49]}, "its_change": {"r²SCAN+rVV10": -0.05, "RPBE": 0.02, "rev-vdW-DF2": 0.05}}, "other_structures": {"others_that_r²SCAN+rVV10_relaxed_to_within_0.01_to_0.2_eV_a_cell": 7, "some_with_other_sites_or_bonds (which needn't be the next lowest)": [{"r²SCAN+rVV10_energy_above_this_one_eV_a_cell": 3.44, "added_atoms": "32 H bonded to 2 Al. Broken bonds of the surface's own: 0."}]}, "structure": {"about": "Relaxed in r²SCAN+rVV10, in Cartesian Å, and without its 48 deepest atoms.", "cell": [[11.281, 0.0, 0.0], [0.0, 11.281, 0.0], [0.0, 0.0, 27.0]], "added": ["H 0.59 9.90 14.39", "H 1.31 0.46 12.84", "H 1.01 8.06 12.71", "H 1.37 2.93 12.58", "H 1.36 5.51 12.57", "H 2.51 9.82 12.20", "H 11.20 10.19 11.62", "H 3.06 6.77 11.38", "H 3.13 1.74 11.36", "H 3.12 4.21 11.26", "H 11.00 1.50 11.23", "H 10.98 4.19 11.22", "H 11.00 6.55 11.14", "H 7.09 2.81 11.10", "H 6.99 5.62 11.09", "H 6.96 8.61 11.04", "H 6.84 11.18 11.01", "H 5.43 6.94 11.00", "H 10.12 8.44 10.99", "H 5.42 4.17 10.98", "H 8.83 10.23 10.96", "H 5.44 1.58 10.96", "H 8.67 4.29 10.95", "H 8.56 6.91 10.95", "H 8.63 1.33 10.94", "H 4.03 10.95 10.82", "H 4.02 8.78 10.82", "H 1.67 0.06 10.51", "H 1.58 8.42 10.48", "H 1.41 2.83 10.31", "H 1.45 5.56 10.28", "H 5.73 9.87 9.19"], "others": ["Al 1.00 9.93 12.87", "Al 1.43 1.51 11.52", "Al 1.36 6.93 11.50", "Al 1.41 4.21 11.40", "Al 2.73 9.86 10.44", "Al 7.00 7.07 10.14", "Al 7.04 4.22 10.13", "Al 7.02 1.40 10.12", "Al 10.23 9.84 10.11", "Al 4.09 7.26 10.04", "Al 4.10 1.19 10.04", "Al 7.36 9.90 10.02", "Al 9.92 7.13 9.94", "Al 4.18 4.24 9.88", "Al 9.93 1.42 9.86", "Al 9.93 4.21 9.85", "Al 11.27 11.25 8.01", "Al 2.82 5.68 8.01", "Al 2.85 2.79 8.00", "Al 5.67 5.64 7.96", "Al 5.67 8.42 7.96", "Al 0.01 5.65 7.95", "Al 5.67 2.83 7.95", "Al 8.46 8.47 7.95", "Al 8.43 5.64 7.95", "Al 8.42 2.84 7.94", "Al 5.64 0.04 7.93", "Al 0.05 2.81 7.93", "Al 2.83 8.50 7.92", "Al 2.81 11.24 7.92", "Al 0.02 8.45 7.92", "Al 8.42 0.03 7.91"]}, "run_times": ["r²SCAN+rVV10 relaxation of the starting surface in our DFT code, with other functionals' single points (80 atoms): 483 s on 16 vCPUs (AMD EPYC).", "r²SCAN+rVV10 relaxations of a gas in our DFT code, with other functionals' single points, 5 runs (1 to 4 atoms): 29 to 1,196 s each on 8 vCPUs (AMD EPYC, AMD EPYC 9755).", "relaxations with the treatment undone, on the learned potential PET-MAD-S (1.6): 37 s on 32 vCPUs (AMD EPYC 9755).", "r²SCAN+rVV10 relaxations of the surfaces that products leave behind, in our DFT code, with other functionals' single points, 3 runs (79 to 110 atoms): 446 to 2,283 s each on 32 vCPUs (AMD EPYC 9755, Intel Xeon).", "basin hopping on the learned potentials PET-MAD-XS and PET-MAD-S (1.6), 2 runs (112 atoms): 2,670 to 3,393 s each on 16 vCPUs (AMD EPYC).", "random changes to structures, with no calculation: 7 s on 4 vCPUs (AMD EPYC).", "relaxations with a learned potential, and not DFT, 2 runs (112 atoms): 3 to 28 s each on one shared H100.", "r²SCAN+rVV10 relaxations of a coverage's candidates in our DFT code, with other functionals' single points (112 atoms): 1,648 s on 32 vCPUs (AMD EPYC)."]}